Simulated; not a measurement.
{"formula": "Sc2CoRh", "space_group": "P4/mmm", "property": "relaxed structure and formation energy", "method": {"name": "r²SCAN", "program": "dft", "known_error": "On magnetic metals in our tests, it missed measured formation enthalpies by 0.08 eV per atom and volumes by 2% on average. Its competing phases and elements may have used any of our builds. Put on one zero, their energies agreed within 0.13 meV per atom in nine of ten, but about one magnetic run in fifty ended in another state."}, "notes": ["A learned potential took the relaxation's first steps, and DFT finished it. No distortion of lower symmetry was looked for, except any that an order of spins or orbitals brings, so the crystal may be unstable against one.", "The hull is built from a list of measured and predicted phases of these elements, in the same method. Most of those were relaxed by a learned potential and then loosely by DFT, which in a few left the potential's cell as it was.", "In our tests the cohesive energies of 22 transition metals missed by 0.4 eV per atom on average, and a compound carries its elements' errors in proportion.", "The states at the Fermi level are averaged over about 0.1 eV.", "The formation energy is relative to hcp Sc (ferromagnetic in r²SCAN, unlike the real metal; the moments lower that metal by about 40 meV per Sc atom), ferromagnetic fcc Co (lower in r²SCAN than its usual form) and fcc Rh.", "r²SCAN puts the magnetic metals Cr, Fe and Co too low in energy beside many of their compounds, so one that has been made can seem unstable, most of all where that element is among its competing phases. In our tests, the formation energies of CoSb, Co₂P, Zr₂Co, HfCo₂, FeGe, FeSi and Cr₃Si lay about 0.1 to 0.2 eV per atom above measured ones, but those of Pt's alloys with Cr or Fe (CrPt₃, FePt, FePt₃ and Fe₃Pt) lay about as far below.", "r²SCAN can give a metal moments that are too large, or that the real one lacks, and can choose the wrong order."], "structure": {"cell": {"a": 4.514, "c": 3.165}, "sites": [["Sc", "2e", 0, 0.5, 0.5], ["Co", "1a", 0, 0, 0], ["Rh", "1c", 0.5, 0.5, 0]], "relaxed_in": "r²SCAN", "before_relaxation": {"source": "a calculated one from the Alexandria database", "space_group": "P4/mmm", "cell": {"a": 4.502, "c": 3.174}, "sites": [["Sc", "2e", 0, 0.5, 0.5], ["Co", "1a", 0, 0, 0], ["Rh", "1c", 0.5, 0.5, 0]]}}, "values": {"formation_energy_eV_per_atom": -0.685, "energy_above_hull_meV_per_atom": 3, "cohesive_energy_eV_per_atom": 5.24, "band_gap_eV": 0.0, "states_at_fermi_level_per_eV_per_atom": 0.27, "unenhanced_sommerfeld_coefficient_mJ_per_K2_per_mol_of_atoms": 0.63, "density_g_per_cm3": 6.48, "volume_Å3_per_atom": 16.12, "magnetic_order": "antiferromagnetic", "kind_of_order_is_decided_in_this_method": true, "net_moment_μB_per_formula_unit": 0.0, "dimensions_of_bonding": 3, "is_polar": false, "nearest_neighbours_Å": {"Sc–Co": 2.76, "Sc–Rh": 2.76}, "neighbours": {"Sc": "4 Co at 2.76 Å, 4 Rh at 2.76 Å and 6 Sc (2 at 3.16 and 4 at 3.19 Å)", "Co": "8 Sc at 2.76 Å, 2 Co at 3.16 Å and 4 Rh at 3.19 Å", "Rh": "8 Sc at 2.76 Å, 2 Rh at 3.16 Å and 4 Co at 3.19 Å"}, "lowest_mixture_of_other_formulas": [{"formula": "Sc3CoRh2", "space_group": "P4/mmm", "share_of_atoms": 0.5, "formation_energy_eV_per_atom": -0.818, "structure_is_from": "Alexandria"}, {"formula": "Sc3Co2Rh", "space_group": "P4/mmm", "share_of_atoms": 0.5, "formation_energy_eV_per_atom": -0.557, "structure_is_from": "OQMD"}], "energy_above_that_mixture_meV_per_atom": 3}, "notes_on_the_results": {"notes": ["Another structure of this formula, one from Alexandria in space group P4/mmm too, lies 5 meV per atom below the crystal, which counts as a tie, and has nearly the same volume.", "Its electrons could fill whole bands, but these overlap the next by at least 0.74 eV."]}, "run_times": {"relaxation_and_ground_state": ["The learned potential PET-OMat, first guess at the structure, which DFT may not use (4 atoms): 14 s on 4 vCPUs (AMD EPYC).", "r²SCAN single point, 12 runs: from 5 s (4 atoms, 175 k-points, spin-polarised) to 27 s (8 atoms, 640 k-points, spin-polarised) on 4 vCPUs (Intel Xeon), summing to 2.7 min.", "r²SCAN single point, 2 runs (spin-polarised): 34 s (8 atoms, 640 k-points) and 39 s (16 atoms, 128 k-points, light settings) on 16 vCPUs (Intel Xeon).", "r²SCAN relaxation (4 atoms, 588 k-points, spin-polarised, 5 steps): 13 s on 4 vCPUs (Intel Xeon).", "r²SCAN relaxation, 2 runs (spin-polarised, 5 steps): 14 s (4 atoms, 3,328 k-points) and 16 s (8 atoms, 288 k-points) on 16 vCPUs.", "r²SCAN single point with band energies (8 atoms, 640 k-points, bands at 182 k-points, spin-polarised): 9 s on 16 vCPUs (AMD EPYC).", "Together these used 42 vCPU-minutes."]}}